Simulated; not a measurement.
{"formula": "PdGa2I4Br2Cl2", "space_group": "C2/m", "property": "electric field gradients and quadrupole couplings", "method": {"name": "r²SCAN+rVV10", "program": "dft", "known_error": "In our tests on 74 crystals, 83 quadrupole couplings of various elements lay typically 10% from the measured ones, and within 25% four times in five, though small ones can be far off."}, "notes": ["The gradients are for atoms at rest. Vzz is the tensor's principal value of largest size. A coupling is the size of eQVzz/h, for the isotope's tabulated quadrupole moment Q (Stone, IAEA, INDC(NDS)-0833, 2021).", "Spin–orbit coupling is left out, which can move the gradients at and beside I. In our tests it moved some heavy elements' by next to nothing, and Bi's in Bi₂Se₃ by over half."], "caution": "The crystal's structure or ground state is in some doubt; see the notes after the results.", "structure": {"cell": {"a": 12.966, "b": 7.868, "c": 7.258, "beta": 91.3}, "sites": [["Pd", "2a", 0, 0, 0], ["Ga", "4i", 0.2112, 0, 0.3451], ["I", "8j", 0.1143, 0.2369, 0.1586], ["Br", "4i", 0.1623, 0, 0.6487], ["Cl", "4i", 0.3754, 0, 0.3151]], "relaxed_in": "r²SCAN+rVV10", "starting_structure": "a calculated one from the Open Quantum Materials Database"}, "values": {"sites": {"Pd": {"Vzz_1e21_V_per_m2": null}, "Ga": {"Vzz_1e21_V_per_m2": 6.64, "asymmetry": 0.73, "isotope": "69Ga", "quadrupole_coupling_size_MHz": 27.5, "highest_NQR_line_MHz": 14.9}, "I": {"Vzz_1e21_V_per_m2": -60.0, "asymmetry": 0.26, "isotope": "127I", "quadrupole_coupling_size_MHz": 998, "highest_NQR_line_MHz": 295}, "Br": {"Vzz_1e21_V_per_m2": 41.6, "asymmetry": 0.01, "isotope": "79Br", "quadrupole_coupling_size_MHz": 310, "highest_NQR_line_MHz": 155}, "Cl": {"Vzz_1e21_V_per_m2": 19.4, "asymmetry": 0.01, "Vzz_axis": "towards a neighbouring Ga", "isotope": "35Cl", "quadrupole_coupling_size_MHz": 38.4, "highest_NQR_line_MHz": 19.2}}}, "ground_state": {"method": "r²SCAN+rVV10", "program": "dft", "energy_above_hull_meV_per_atom": 7, "magnetic_order": "none"}, "notes_on_the_results": {"notes": ["In 10²¹ V/m², Vzz comes out as −19.6 (asymmetry 0.05) at Pd. That isn't given as a value, since it's what is left of large parts that cancel, on which our codes have disagreed.", "By Löwdin's projections, Cl's p orbital along the axis of Vzz holds 1.60 electrons, and the two across it 1.91 each on average. These counts move charge from anions to cations, so they compare only between sites with like neighbours, and to about 0.03 electron. In our tests such counts followed large changes of a gradient, but not always those of about 10%.", "The remaining notes are on the crystal's structure and ground state.", "In our tests on crystals of molecules, so narrow a gap in r²SCAN+rVV10 was typically 25 to 40% narrower than HSE06's."]}, "run_times": {"this_property": ["r²SCAN+rVV10 single point with electric field gradients (11 atoms, 5×5×5 k-mesh): 14 s on 16 vCPUs (Intel Xeon).", "r²SCAN+rVV10 single point (11 atoms, 5×5×5 k-mesh): 20 s on 16 vCPUs (Intel Xeon).", "Together these used 9.1 vCPU-minutes."]}}